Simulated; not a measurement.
{"formula": "Li2Tl2NiF6", "space_group": "R-3m", "property": "altermagnetism and spin splitting", "method": {"name": "r²SCAN+U (U = 2.4 eV on Ni)", "program": "dft", "known_error": "Its classing of a given order agreed with a second analysis for all 137 antiferromagnets in our tests, so it is as sure as the calculated order and structure."}, "notes": ["These values belong to the calculated collinear order, which may well not be the real one, and another order would have others.", "The values leave out spin–orbit coupling.", "The remaining notes are on the crystal's structure and ground state.", "In our tests on five chlorides and bromides, the gap in r²SCAN with a U was up to 1.5 eV too narrow. We have tested no fluoride, whose gap may be several eV too narrow.", "With spin–orbit coupling a gap in r²SCAN+U is usually too narrow, so it needn't be nearer the real one than the gap without.", "r²SCAN+U can choose the wrong magnetic order, or give one to a crystal that really has none."], "caution": "The crystal's structure or ground state is in some doubt; see the notes after the results.", "values": {"is_altermagnet": false, "largest_spin_moment_within_a_sphere_μB": 1.76}, "structure": {"cell": {"a": 5.855, "c": 15.947}, "sites": [["Li", "6c", 0, 0, 0.4056], ["Tl", "6c", 0, 0, 0.2151], ["Ni", "3a", 0, 0, 0], ["F", "18h", 0.1581, 0.8419, 0.0772]], "relaxed_in": "r²SCAN+U (U = 2.4 eV on Ni)", "starting_structure": "a calculated one from the Alexandria database"}, "ground_state": {"method": "r²SCAN+U", "program": "dft", "energy_above_hull_meV_per_atom": 75, "magnetic_order": "antiferromagnetic", "kind_of_order_is_decided_in_this_method": false}, "notes_on_the_results": {"notes": ["In the calculated order, spins are parallel out to 5.86 Å, and opposed in all of the Ni–Ni pairs at 6.30 Å and in all at 8.60 Å. The real crystal's pattern can be another.", "It isn't an altermagnet, since a translation takes one spin's atoms to the other's, which makes the two spins' bands the same at every k-point. None of the orders that were searched is one.", "The remaining notes are on the crystal's structure and ground state.", "The magnetic order is undecided, since the lowest states are too close to rank with confidence.", "The gap depends on the order: in r²SCAN+U and on the same k-points, another state, with a net moment of 2.0 μB per formula unit, has a gap that is 0.15 eV narrower."]}}